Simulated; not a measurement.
{"formula": "BaCdGeS4", "space_group": "Fdd2", "property": "orbital make-up of the electronic states", "method": {"name": "r²SCAN+rVV10, with Löwdin's projections of the states", "program": "our DFT code", "known_error": "In our tests on 61 crystals, our DFT code and VASP agreed within 0.05 eV on a centre and 1 point on a share nine times in ten, but another choice of orbitals often changes a share by 10 to 60% of itself, and typically moves a centre by 0.1 eV, or by 0.3 for an early metal's d and 0.7 for a metal's p."}, "notes": ["Our DFT code projects the states on free atoms' orbitals, made orthogonal by Löwdin's method, and our own script averages over energy, so counts and shares are approximate.", "A shell's centre is the mean energy of the middle 80% of its filled states, over all its element's atoms, and its marks are the means around their 10% and 90% points. Its count includes its share of the bonds, so a formally empty shell has one too.", "In our tests against measurement (in arXiv:1505.05245 and arXiv:2007.11150), r²SCAN put the d states of Zn and Cd 1.6 to 3.2 eV too high.", "Energies are from the valence-band top, and states are counted down to −17 eV. A shell may have gaps between its marks, so its centre is a mean and needn't be a level. Weight in a distant band can pull a mark far out, and the centre too.", "The shares of the highest filled and the lowest empty state are means over any states that are degenerate with them. Those within 0.3 eV can differ, since a flatter band nearby can outweigh that state.", "The rest of the states lies in shells that aren't named, such as most elements' outer s, or in no orbital, as between the atoms. Most metals' empty p shells aren't projected on, so their neighbours' counts and shares take in part of that weight.", "The empty d shell of Ba is projected on for the shares, and not for the counts.", "The d shell of Ba is wide enough to take in part of the neighbours' states, so its weight in the filled states can be too high.", "These states are calculated without spin–orbit coupling, which would split Ba 5p.", "The remaining notes are on the crystal's structure and ground state.", "The gap in r²SCAN+rVV10 is typically 20 to 30% too narrow, by our tests."], "structure": {"cell": {"a": 21.247, "b": 21.713, "c": 12.798}, "sites": [["Ba", "8a", 0, 0, 0], ["Ba", "8a", 0, 0, 0.4887], ["Ba", "16b", 0.0035, 0.2483, 0.9942], ["Cd", "16b", 0.0761, 0.3747, 0.2798], ["Cd", "16b", 0.1123, 0.3762, 0.7503], ["Ge", "16b", 0.0664, 0.1253, 0.2067], ["Ge", "16b", 0.1108, 0.1251, 0.7493], ["S", "16b", 0.0257, 0.3748, 0.6223], ["S", "16b", 0.0349, 0.1235, 0.8661], ["S", "16b", 0.0418, 0.1267, 0.3738], ["S", "16b", 0.0498, 0.3753, 0.0922], ["S", "16b", 0.1143, 0.0443, 0.6422], ["S", "16b", 0.1139, 0.207, 0.6445], ["S", "16b", 0.1175, 0.0432, 0.1462], ["S", "16b", 0.1177, 0.2065, 0.144]], "relaxed_in": "r²SCAN+rVV10", "starting_structure": "a calculated one from the Materials Project"}, "values": {"filled_shells": {"Ba 5p": {"electrons_per_atom": 6.0, "centre_eV": -11.43, "lower_mark_eV": -12.3, "upper_mark_eV": -10.8}, "Cd 4d": {"electrons_per_atom": 10.0, "centre_eV": -7.3, "lower_mark_eV": -7.6, "upper_mark_eV": -6.9}, "Ge 4s": {"electrons_per_atom": 1.2, "centre_eV": -9.52, "lower_mark_eV": -13.5, "upper_mark_eV": -6.1}, "Ge 4p": {"electrons_per_atom": 2.2, "centre_eV": null, "lower_mark_eV": null, "upper_mark_eV": -2.4}, "S 3p": {"electrons_per_atom": 4.9, "centre_eV": -1.56, "lower_mark_eV": -4.5, "upper_mark_eV": -0.2}}, "shares_within_0.3_eV_of_the_valence_band_top_percent": {"S 3p": 92, "Ba 5d": 2, "Cd 4d": 2, "the rest": 3}, "shares_within_0.3_eV_of_the_conduction_band_bottom_percent": {"S 3p": 35, "Ge 4s": 27, "Ba 5d": 20, "Ge 4p": 1, "the rest": 17}, "shares_of_the_highest_filled_state_percent": {"S 3p": 95, "Cd 4d": 2, "Ba 5d": 1, "the rest": 3}, "shares_of_the_lowest_empty_state_percent": {"S 3p": 32, "Ge 4s": 28, "Ba 5d": 25, "the rest": 14}}, "ground_state": {"method": "r²SCAN+rVV10", "program": "our DFT code", "energy_above_hull_meV_per_atom": 0, "magnetic_order": "none"}, "notes_on_the_results": {"notes": ["Part of Ge 4p lies far down, among the s bands, which pull its lower mark down to −12.1 eV, and can pull its centre too, which comes out at −5.90 eV, so neither is given as a value.", "The highest energy at which Ba 5p holds most of the states is −10.76 eV, and the next band begins 3.00 eV above that."]}, "run_times": {"this_property": ["Our DFT code, r²SCAN+rVV10 single point with density of states, 2 runs (56 atoms, 3×3×3 k-mesh, 6×6×6 k-mesh for the density of states): 9.9 to 23 min each on 16 vCPUs.", "Of these, the runs added for the analysis of the shells (methods run: r²SCAN+rVV10) used 2.6 vCPU-hours.", "Of these, the runs added for the analysis of the band edges (methods run: r²SCAN+rVV10) used 6.2 vCPU-hours.", "A calculation may also rest on runs that weren't added for it."]}}